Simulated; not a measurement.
{"formula": "C28H29ClCuN3O4", "space_group": "P1", "property": "electric field gradients and quadrupole couplings", "method": {"name": "r²SCAN+rVV10", "program": "dft", "known_error": "In our tests on 74 crystals, 83 quadrupole couplings of various elements lay typically 10% from the measured ones, and within 25% four times in five, though small ones can be far off."}, "notes": ["The gradients are for atoms at rest. Vzz is the tensor's principal value of largest size. A coupling is the size of eQVzz/h, for the isotope's tabulated quadrupole moment Q (Stone, IAEA, INDC(NDS)-0833, 2021). A site's number counts its element's sites in the structure's order.", "Our tests had no ²H, and no ¹⁴N in a molecule. Where water or a CH₃, NH₃ or NH₄ group turns, a measured coupling is an average, and can be far smaller.", "The remaining notes are on the crystal's structure and ground state.", "r²SCAN+rVV10 puts Cu's and Ag's filled d levels too high, so such a compound's gap is typically 0.6 to 1.1 eV too narrow, and can close."], "caution": "Some of these results are doubtful; see the notes after them.", "structure": {"cell": {"a": 7.536, "b": 8.794, "c": 9.365, "alpha": 81.78, "beta": 87.11, "gamma": 77.89}, "sites": [["N", "1a", -0.0009, -0.0009, 0.0004], ["N", "1a", 0.0286, 0.8546, 0.7475], ["N", "1a", 0.8328, 0.2264, 0.7932], ["H", "1a", 0.0099, 0.4153, 0.7989], ["H", "1a", 0.1179, 0.9685, 0.4882], ["H", "1a", 0.1022, 0.9145, 0.2087], ["H", "1a", 0.129, 0.5422, 0.5688], ["H", "1a", 0.1782, 0.7939, 0.0735], ["H", "1a", 0.1099, 0.7938, 0.4132], ["H", "1a", 0.2339, 0.2432, 0.8848], ["H", "1a", 0.2555, 0.268, 0.6127], ["H", "1a", 0.3062, 0.8107, 0.4962], ["H", "1a", 0.29, 0.1005, 0.105], ["H", "1a", 0.4017, 0.5271, 0.8738], ["H", "1a", 0.4359, 0.6569, 0.129], ["H", "1a", 0.4448, 0.0549, 0.4975], ["H", "1a", 0.4985, 0.4898, 0.6192], ["H", "1a", 0.5272, 0.0886, 0.2456], ["H", "1a", 0.5489, 0.775, 0.9106], ["H", "1a", 0.5844, 0.3607, 0.075], ["H", "1a", 0.6056, 0.813, 0.6475], ["H", "1a", 0.6782, 0.51, 0.2875], ["H", "1a", 0.6778, 0.3064, 0.4625], ["H", "1a", 0.7679, 0.939, 0.4099], ["H", "1a", 0.7495, 0.9658, 0.9388], ["H", "1a", 0.8584, 0.1557, 0.5373], ["H", "1a", 0.8214, 0.1274, 0.1467], ["H", "1a", 0.8466, 0.6476, 0.4301], ["H", "1a", 0.8476, 0.8238, 0.0808], ["H", "1a", 0.8943, 0.5809, 0.9939], ["H", "1a", 0.8926, 0.3481, 0.491], ["H", "1a", 1.0032, 0.2115, 0.0727], ["Cu", "1a", 0.068, 0.066, 0.7744], ["C", "1a", 0.0134, 0.5387, 0.7845], ["C", "1a", 0.0811, 0.608, 0.6575], ["C", "1a", 0.0874, 0.7671, 0.641], ["C", "1a", 0.147, 0.9156, 0.0954], ["C", "1a", 0.1579, 0.8408, 0.5023], ["C", "1a", 0.2918, 0.1427, 0.8301], ["C", "1a", 0.3211, 0.9828, 0.0732], ["C", "1a", 0.3118, 0.1581, 0.6785], ["C", "1a", 0.3734, 1.0006, 0.9147], ["C", "1a", 0.427, 0.0392, 0.6136], ["C", "1a", 0.4665, 0.8853, 0.1726], ["C", "1a", 0.484, 0.8835, 0.847], ["C", "1a", 0.5243, 0.4439, 0.8508], ["C", "1a", 0.5096, 0.7213, 0.1873], ["C", "1a", 0.5152, 0.9046, 0.6977], ["C", "1a", 0.5617, 0.9616, 0.2538], ["C", "1a", 0.5771, 0.4232, 0.7098], ["C", "1a", 0.6263, 0.352, 0.9635], ["C", "1a", 0.6465, 0.6368, 0.2786], ["C", "1a", 0.6971, 0.8771, 0.3466], ["C", "1a", 0.7313, 0.3111, 0.6836], ["C", "1a", 0.7403, 0.7142, 0.3592], ["C", "1a", 0.7811, 0.2454, 0.9306], ["C", "1a", 0.7923, 0.2791, 0.535], ["C", "1a", 0.878, 0.8937, 0.9795], ["C", "1a", 0.9021, 0.1467, 0.0473], ["C", "1a", 0.9482, 0.6302, 0.8925], ["C", "1a", 0.9564, 0.7873, 0.87], ["O", "1a", 0.1641, 0.2286, 0.3202], ["O", "1a", 0.1287, 0.5014, 0.3298], ["O", "1a", 0.2203, 0.3991, 0.1106], ["O", "1a", 0.4226, 0.3447, 0.306], ["Cl", "1a", 0.2335, 0.3685, 0.2669]], "relaxed_in": "r²SCAN+rVV10", "starting_structure": "a measured one from the Crystallography Open Database"}, "values": {"sites": {"N1": {"Vzz_1e21_V_per_m2": -10.1, "asymmetry": 0.07, "isotope": "14N", "quadrupole_coupling_size_MHz": 4.99, "highest_NQR_line_MHz": 3.82}, "N2": {"Vzz_1e21_V_per_m2": -6.24, "asymmetry": 0.04, "isotope": "14N", "quadrupole_coupling_size_MHz": 3.08, "highest_NQR_line_MHz": 2.35}, "N3": {"Vzz_1e21_V_per_m2": -6.44, "asymmetry": 0.04, "isotope": "14N", "quadrupole_coupling_size_MHz": 3.18, "highest_NQR_line_MHz": 2.42}, "H1": {"Vzz_1e21_V_per_m2": 2.88, "asymmetry": 0.04, "isotope": "2H", "quadrupole_coupling_size_MHz": 0.199, "highest_NQR_line_MHz": 0.151}, "H2": {"Vzz_1e21_V_per_m2": 2.77, "asymmetry": 0.03, "isotope": "2H", "quadrupole_coupling_size_MHz": 0.192, "highest_NQR_line_MHz": 0.145}, "H3": {"Vzz_1e21_V_per_m2": 2.66, "asymmetry": 0.06, "isotope": "2H", "quadrupole_coupling_size_MHz": 0.184, "highest_NQR_line_MHz": 0.141}, "H4": {"Vzz_1e21_V_per_m2": 2.76, "asymmetry": 0.07, "isotope": "2H", "quadrupole_coupling_size_MHz": 0.19, "highest_NQR_line_MHz": 0.146}, "H5": {"Vzz_1e21_V_per_m2": 2.66, "asymmetry": 0.09, "isotope": "2H", "quadrupole_coupling_size_MHz": 0.184, "highest_NQR_line_MHz": 0.142}, "H6": {"Vzz_1e21_V_per_m2": 2.77, "asymmetry": 0.05, "isotope": "2H", "quadrupole_coupling_size_MHz": 0.191, "highest_NQR_line_MHz": 0.146}, "H7": {"Vzz_1e21_V_per_m2": 2.81, "asymmetry": 0.07, "isotope": "2H", "quadrupole_coupling_size_MHz": 0.194, "highest_NQR_line_MHz": 0.149}, "H8": {"Vzz_1e21_V_per_m2": 2.89, "asymmetry": 0.06, "isotope": "2H", "quadrupole_coupling_size_MHz": 0.2, "highest_NQR_line_MHz": 0.153}, "H9": {"Vzz_1e21_V_per_m2": 2.78, "asymmetry": 0.03, "isotope": "2H", "quadrupole_coupling_size_MHz": 0.192, "highest_NQR_line_MHz": 0.145}, "H10": {"Vzz_1e21_V_per_m2": 2.61, "asymmetry": 0.03, "isotope": "2H", "quadrupole_coupling_size_MHz": 0.181, "highest_NQR_line_MHz": 0.137}, "H11": {"Vzz_1e21_V_per_m2": 2.84, "asymmetry": 0.04, "isotope": "2H", "quadrupole_coupling_size_MHz": 0.196, "highest_NQR_line_MHz": 0.149}, "H12": {"Vzz_1e21_V_per_m2": 2.86, "asymmetry": 0.07, "isotope": "2H", "quadrupole_coupling_size_MHz": 0.198, "highest_NQR_line_MHz": 0.152}, "H13": {"Vzz_1e21_V_per_m2": 2.88, "asymmetry": 0.05, "isotope": "2H", "quadrupole_coupling_size_MHz": 0.199, "highest_NQR_line_MHz": 0.151}, "H14": {"Vzz_1e21_V_per_m2": 2.86, "asymmetry": 0.07, "isotope": "2H", "quadrupole_coupling_size_MHz": 0.198, "highest_NQR_line_MHz": 0.152}, "H15": {"Vzz_1e21_V_per_m2": 2.77, "asymmetry": 0.07, "isotope": "2H", "quadrupole_coupling_size_MHz": 0.191, "highest_NQR_line_MHz": 0.147}, "H16": {"Vzz_1e21_V_per_m2": 2.86, "asymmetry": 0.06, "isotope": "2H", "quadrupole_coupling_size_MHz": 0.198, "highest_NQR_line_MHz": 0.151}, "H17": {"Vzz_1e21_V_per_m2": 2.78, "asymmetry": 0.07, "isotope": "2H", "quadrupole_coupling_size_MHz": 0.192, "highest_NQR_line_MHz": 0.147}, "H18": {"Vzz_1e21_V_per_m2": 2.87, "asymmetry": 0.06, "isotope": "2H", "quadrupole_coupling_size_MHz": 0.198, "highest_NQR_line_MHz": 0.152}, "H19": {"Vzz_1e21_V_per_m2": 2.91, "asymmetry": 0.06, "isotope": "2H", "quadrupole_coupling_size_MHz": 0.201, "highest_NQR_line_MHz": 0.154}, "H20": {"Vzz_1e21_V_per_m2": 2.74, "asymmetry": 0.04, "isotope": "2H", "quadrupole_coupling_size_MHz": 0.189, "highest_NQR_line_MHz": 0.144}, "H21": {"Vzz_1e21_V_per_m2": 2.88, "asymmetry": 0.06, "isotope": "2H", "quadrupole_coupling_size_MHz": 0.199, "highest_NQR_line_MHz": 0.152}, "H22": {"Vzz_1e21_V_per_m2": 2.64, "asymmetry": 0.07, "isotope": "2H", "quadrupole_coupling_size_MHz": 0.182, "highest_NQR_line_MHz": 0.14}, "H23": {"Vzz_1e21_V_per_m2": 2.8, "asymmetry": 0.04, "isotope": "2H", "quadrupole_coupling_size_MHz": 0.194, "highest_NQR_line_MHz": 0.147}, "H24": {"Vzz_1e21_V_per_m2": 2.62, "asymmetry": 0.07, "isotope": "2H", "quadrupole_coupling_size_MHz": 0.181, "highest_NQR_line_MHz": 0.139}, "H25": {"Vzz_1e21_V_per_m2": 2.9, "asymmetry": 0.07, "isotope": "2H", "quadrupole_coupling_size_MHz": 0.2, "highest_NQR_line_MHz": 0.154}, "H26": {"Vzz_1e21_V_per_m2": 2.6, "asymmetry": 0.06, "isotope": "2H", "quadrupole_coupling_size_MHz": 0.18, "highest_NQR_line_MHz": 0.137}, "H27": {"Vzz_1e21_V_per_m2": 2.87, "asymmetry": 0.08, "isotope": "2H", "quadrupole_coupling_size_MHz": 0.198, "highest_NQR_line_MHz": 0.152}, "H28": {"Vzz_1e21_V_per_m2": 2.72, "asymmetry": 0.03, "isotope": "2H", "quadrupole_coupling_size_MHz": 0.188, "highest_NQR_line_MHz": 0.142}, "H29": {"Vzz_1e21_V_per_m2": 2.59, "asymmetry": 0.07, "isotope": "2H", "quadrupole_coupling_size_MHz": 0.179, "highest_NQR_line_MHz": 0.137}, "Cu": {"Vzz_1e21_V_per_m2": -6.17, "asymmetry": 0.35, "Vzz_axis": "at 49° to its shortest bond (to N)", "isotope": "63Cu", "quadrupole_coupling_size_MHz": 32.8, "highest_NQR_line_MHz": 16.7}, "C1": {"Vzz_1e21_V_per_m2": 3.87, "asymmetry": 0.06}, "C2": {"Vzz_1e21_V_per_m2": 2.76, "asymmetry": 0.14}, "C3": {"Vzz_1e21_V_per_m2": 3.06, "asymmetry": 0.79}, "C4": {"Vzz_1e21_V_per_m2": 2.38, "asymmetry": 0.45}, "C5": {"Vzz_1e21_V_per_m2": 0.92, "asymmetry": 0.38}, "C6": {"Vzz_1e21_V_per_m2": 2.55, "asymmetry": 0.09}, "C7": {"Vzz_1e21_V_per_m2": -1.01, "asymmetry": 0.35}, "C8": {"Vzz_1e21_V_per_m2": 3.0, "asymmetry": 0.13}, "C9": {"Vzz_1e21_V_per_m2": 2.85, "asymmetry": 0.32}, "C10": {"Vzz_1e21_V_per_m2": 3.2, "asymmetry": 0.12}, "C11": {"Vzz_1e21_V_per_m2": 2.67, "asymmetry": 0.43}, "C12": {"Vzz_1e21_V_per_m2": 2.68, "asymmetry": 0.1}, "C13": {"Vzz_1e21_V_per_m2": 3.86, "asymmetry": 0.07}, "C14": {"Vzz_1e21_V_per_m2": 2.8, "asymmetry": 0.17}, "C15": {"Vzz_1e21_V_per_m2": 2.75, "asymmetry": 0.16}, "C16": {"Vzz_1e21_V_per_m2": 2.92, "asymmetry": 0.09}, "C17": {"Vzz_1e21_V_per_m2": 2.61, "asymmetry": 0.17}, "C18": {"Vzz_1e21_V_per_m2": 2.75, "asymmetry": 0.1}, "C19": {"Vzz_1e21_V_per_m2": 3.16, "asymmetry": 0.07}, "C20": {"Vzz_1e21_V_per_m2": 2.86, "asymmetry": 0.24}, "C21": {"Vzz_1e21_V_per_m2": 3.04, "asymmetry": 0.78}, "C22": {"Vzz_1e21_V_per_m2": 3.08, "asymmetry": 0.07}, "C23": {"Vzz_1e21_V_per_m2": 2.64, "asymmetry": 0.85}, "C24": {"Vzz_1e21_V_per_m2": 0.92, "asymmetry": 0.44}, "C25": {"Vzz_1e21_V_per_m2": 2.48, "asymmetry": 0.51}, "C26": {"Vzz_1e21_V_per_m2": 2.36, "asymmetry": 0.46}, "C27": {"Vzz_1e21_V_per_m2": 2.77, "asymmetry": 0.1}, "C28": {"Vzz_1e21_V_per_m2": 2.62, "asymmetry": 0.96}, "O1": {"Vzz_1e21_V_per_m2": 19.7, "asymmetry": 0.01, "isotope": "17O", "quadrupole_coupling_size_MHz": 12.2, "highest_NQR_line_MHz": 3.65}, "O2": {"Vzz_1e21_V_per_m2": 19.5, "asymmetry": 0.02, "isotope": "17O", "quadrupole_coupling_size_MHz": 12.1, "highest_NQR_line_MHz": 3.62}, "O3": {"Vzz_1e21_V_per_m2": 19.7, "asymmetry": 0.02, "isotope": "17O", "quadrupole_coupling_size_MHz": 12.2, "highest_NQR_line_MHz": 3.66}, "O4": {"Vzz_1e21_V_per_m2": 19.7, "asymmetry": 0.02, "isotope": "17O", "quadrupole_coupling_size_MHz": 12.2, "highest_NQR_line_MHz": 3.66}, "Cl": {"Vzz_1e21_V_per_m2": -0.24, "asymmetry": 0.88, "isotope": "35Cl", "quadrupole_coupling_size_MHz": 0.476, "highest_NQR_line_MHz": 0.267}}}, "ground_state": {"method": "r²SCAN+rVV10", "program": "dft", "energy_above_hull_meV_per_atom": 305, "magnetic_order": "none"}, "notes_on_the_results": {"notes": ["By Löwdin's projections, Cu's d orbitals hold 9.69 electrons, and dxy + dx²−y² − (dxz + dyz)/2 − dz² is −0.06, with z along the axis of Vzz. These counts move charge from anions to cations, so they compare only between sites with like neighbours, and to about 0.03 electron. A positive imbalance makes Vzz more positive, but uneven p orbitals, which aren't counted, often outweigh it.", "Where the asymmetry is near 1, Vzz's sign and axis say little.", "The remaining notes are on the crystal's structure and ground state.", "The crystal's relaxation moved far from the starting structure."]}, "run_times": {"this_property": ["r²SCAN+rVV10 single point with electric field gradients (66 atoms, 75 k-points): 50 s on 16 vCPUs (AMD EPYC).", "r²SCAN+rVV10 single point (66 atoms, 75 k-points): 57 s on 16 vCPUs (AMD EPYC).", "Together these used 29 vCPU-minutes."]}}